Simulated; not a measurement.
{"formula": "Sc3Zr2Ag3", "space_group": "Immm", "property": "optical response and colour of a metal", "method": {"name": "r²SCAN", "program": "dft", "known_error": "In our tests on 21 metals, its reflectance near 633 nm missed the measured one by 4 percentage points in the median, but by 19 to 28 in copper, TiN and AuAl₂, and in an earlier test by 38 in VN."}, "notes": ["The spectrum is that of independent particles, without local fields or spin–orbit coupling. The free electrons' damping isn't calculated, but taken as 0.1 eV. The transitions between bands are smeared by 0.1 eV, and their lifetimes, which would smooth peaks and dips, are left out.", "A reflectance is a flat surface's at normal incidence, and the colour is that of its mirror reflection in daylight. They and ε are means over polarisations. The film is free-standing and has that mean ε, and the sunlight is AM1.5G. The sphere is far smaller than the wavelength, and a value for a range is a mean over photon energy.", "r²SCAN puts the filled d bands of Ag too high, so any transitions from them begin too low, in a true metal by some tenths of an eV.", "The lowest plasmon is taken as the first energy at which ε₁ rises through zero with an ε₂ under 2, or under 5 if that zero is sharp. The strongest peak of energy loss can lie far higher. Over 8 eV ε₁ often grazes zero, so the plasmon can be many eV wide, and another zero could have counted. Its energy hasn't been tested against measurement."], "structure": {"cell": {"a": 3.348, "b": 4.89, "c": 20.403}, "sites": [["Sc", "2a", 0, 0, 0], ["Sc", "4j", 0.5, 0, 0.375], ["Zr", "4i", 0, 0, 0.2354], ["Ag", "2c", 0.5, 0.5, 0], ["Ag", "4j", 0.5, 0, 0.1158]], "relaxed_in": "r²SCAN", "starting_structure": "a calculated one from the Alexandria database"}, "values": {"unscreened_plasma_energy_of_free_electrons_eV": 3.38, "least_unscreened_plasma_energy_over_polarisations_eV": 2.97, "polarisation_of_plasmon_and_onset": "along a", "lowest_plasmon_eV": 12.49, "interband_onset_eV": null, "reflectance_percent": {"450 nm": 50, "550 nm": 52, "633 nm": 56, "650 nm": 58}, "permittivity_at_633_nm": {"ε1": -5.0, "ε2": 15}, "interband_ε2": {"0.5 eV": 76, "0.75 eV": 52, "1 eV": 29, "1.25 eV": 20, "1.5 eV": 25, "2 eV": 15, "3 eV": 11, "5 eV": 5.6}, "plasmonic_quality_−ε1/ε2_at_633_nm": 0.32, "colour_CIELAB": {"L*": 77, "a*": 3, "b*": 2, "C*": 4}, "sunlight_absorbed_by_an_opaque_piece_percent": 40, "daylight_through_a_10_nm_film_percent": 31, "width_of_hyperbolic_range_eV": 0.0, "absorption_of_a_small_sphere_in_water_um2_per_um3": {"400 to 700 nm": 20, "700 to 1350 nm": 5.9}, "mean_interband_ε2_from_800_to_2500_nm": 37}, "ground_state": {"method": "r²SCAN", "program": "dft", "energy_above_hull_meV_per_atom": 52, "magnetic_order": "none"}, "notes_on_the_results": {"notes": ["The free electrons' plasma energy is 3.38 eV (3.6 along a, 3.5 along b and 3.0 along c). The plasmon is given for light polarised along a, where the crystal conducts best. That polarisation's ε₁ first rises through zero at 1.41 eV, but with an ε₂ of 18 that is too damped to count as a plasmon. The lowest zero that is sharp, or has little loss, is the plasmon at 12.49 eV.", "Up to 8 eV, the mean ε₂ of the transitions between bands has a local peak of 7.8 at 6.1 eV. For light polarised along a, the ε₂ of the transitions between bands is already over 1 at 0.3 eV, the lowest energy that is looked at, so no onset is given. A clear window, in which it stays under 1 just above the plasmon, is looked for only where the plasmon lies under 5 eV.", "At 633 nm, depending on the polarisation, it reflects 55% along a, 61% along b and 53% along c, a contrast of 9 points by the unrounded values.", "Between 0.5 and 5 eV, a small sphere of it in water absorbs with its most prominent peak at 4.63 eV, where its cross-section for each volume is 70 μm² per μm³ and ε is −1.2 + 5.3i for the polarisation that absorbs most. The sphere's plasmon needs ε₁ near −3.5 and a small ε₂.", "From 4.15 eV to 4.79 eV, ε₁ is negative for one polarisation and positive for another, and that is the widest of several such stretches. But to count as hyperbolic it has to be larger in size than ε₂ in both, and no such range is 0.05 eV wide. Within that stretch it comes nearest at 4.69 eV, where ε is −0.03 + 5.0i along a, −0.85 + 5.0i along b and 0.76 + 4.6i along c."]}, "run_times": {"this_property": ["r²SCAN single point with independent-particle optics (8 atoms, 405 k-points, 132 bands, k·p interpolation between the k-points): 2.0 min on 4 vCPUs (AMD EPYC)."]}}